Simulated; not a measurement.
{"formula": "Pa2Pu3ZrN6", "space_group": "C2/m", "property": "plasma frequency and Fermi velocity", "method": {"name": "r²SCAN", "program": "The DFT code and BoltzTraP2 26.3.1", "known_error": "In our tests on 28 metals, its plasma frequencies missed the measured ones by 13% in the median and were mostly too high, most of all in the magnets Fe and FeSn, at 1.7 and 2.6 times the measured."}, "notes": ["BoltzTraP2 interpolated the bands from 880 irreducible k-points. The sums over the Fermi surface are at 300 K, without spin–orbit coupling. The plasma frequency is Drude's, unscreened. All electrons are taken to have one mean free path λ, which isn't calculated. Correlations that make electrons heavier are left out.", "In reality an actinide's 5f bands are much changed by spin–orbit coupling and by correlation, which are left out, so these figures are only a rough guide wherever those bands reach the Fermi level.", "These are the figures of the magnetic order that is given, and can change much with that order.", "The remaining notes are on the crystal's structure and ground state.", "Few compounds of Pa have been made, so a missing competing phase is likelier than usual.", "A partly filled 5f shell has several states in r²SCAN, and a calculation can end in one that is up to 0.1 eV per atom above the lowest, with another gap and another ranking of the magnetic orders. In our tests, r²SCAN's volumes for metals with moments on plutonium ran from 6% too small to 10% too large.", "The ground state's moments on plutonium are the spins alone, without the orbital moments that spin–orbit coupling brings. The real moments on plutonium, and their order, may be quite different, and in many such metals they vanish.", "DFT can miss strong correlation in the 5f bands of protactinium and plutonium, so the real states at the Fermi level may be quite different.", "r²SCAN can give a metal moments that are too large, or that the real one lacks, and can choose the wrong order."], "caution": "The crystal's structure or ground state is in some doubt; see the notes after the results.", "values": {"plasma_frequency_eV": 2.6, "rms_fermi_velocity_1e5_m_per_s": 3.45, "resistivity_times_mean_free_path_1e-16_ohm_m2": 28.1, "lowest_plasma_frequency_eV": 2.25, "highest_plasma_frequency_eV": 3.14, "resistivity_times_mean_free_path_along_best_axis_1e-16_ohm_m2": 21.2, "resistivity_times_mean_free_path_along_worst_axis_1e-16_ohm_m2": 34.7, "spin_polarisation_of_current_percent": -79}, "structure": {"cell": {"a": 5.973, "b": 10.343, "c": 6.066, "beta": 109.11}, "sites": [["Pa", "4g", 0, 0.1666, 0], ["Pu", "2c", 0, 0, 0.5], ["Pu", "4h", 0, 0.335, 0.5], ["Zr", "2b", 0, 0.5, 0], ["N", "4i", 0.247, 0, 0.2225], ["N", "8j", 0.2368, 0.3362, 0.2199]], "relaxed_in": "r²SCAN", "starting_structure": "a calculated one from the Alexandria database"}, "ground_state": {"method": "r²SCAN", "program": "dft", "energy_above_hull_meV_per_atom": 2, "magnetic_order": "ferromagnetic", "kind_of_order_is_decided_in_this_method": false}, "notes_on_the_results": {"notes": ["The plasma frequency is 3.14 eV at 14° from the normal to the ab plane, 2.31 at 14° from a and 2.25 along b, with a root mean square of 2.60.", "The resistivity times λ is 21.2 × 10⁻¹⁶ Ω m² at 9° from the normal to the ab plane, 32.6 at 9° from a and 34.7 along b, with a harmonic mean of 28.1.", "The mean plasma frequency is 0.84 eV for the majority spin and 2.46 eV for the minority spin, which add in squares. In these sums the two spins have 0.08 and 0.24 states per eV and atom, with root-mean-square velocities of 2.24 and 3.76 × 10⁵ m/s. With one relaxation time, the current's spin polarisation is 79%, in favour of the minority spin.", "The remaining notes are on the crystal's structure and ground state.", "The magnetic order is undecided, since the lowest states are too close to rank with confidence.", "Spin–orbit coupling takes the ground state's density of states at the Fermi level from 0.32 to 0.44 per eV per atom."]}, "run_times": {"this_property": ["r²SCAN single point with band energies, 6 runs (12 atoms, 648 k-points, spin-polarised): from 69 s (bands at 320 k-points) to 9.6 min (bands at 366 k-points) on 16 vCPUs, summing to 19 min.", "BoltzTraP2, band interpolation and Boltzmann transport, 3 runs (12 atoms, 14 bands): from 5 s (150 irreducible k-points) to 10 s (880 irreducible k-points) on 4 vCPUs (AMD EPYC), summing to 22 s.", "Together these used 5.0 vCPU-hours."]}}